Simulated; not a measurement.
{"formula": "FeRuSi2", "space_group": "Pmma", "property": "Mössbauer parameters", "of": {"nucleus": "57Fe"}, "method": {"name": "r²SCAN", "program": "dft", "known_error": "In our tests its isomer shifts missed 37 measured ones by 0.07 mm/s on average, and its splittings were typically a quarter off, but far more in FeSi, FeP and FeSe and where d orbitals are nearly degenerate."}, "notes": ["The parameters are for atoms at rest. Velocities are for the γ ray of 14.41 keV. The splitting has the sign of eQVzz, for the excited level's tabulated quadrupole moment Q of +160 mb (Stone, IAEA, INDC(NDS)-0833, 2021).", "The isomer shift is against α-iron, at room temperature, from the density at the nucleus by a straight line that is fitted to the measured shifts of 37 sites.", "The remaining notes are on the crystal's structure and ground state.", "r²SCAN puts the magnetic metals Cr, Fe and Co too low in energy beside many of their compounds, so one that has been made can seem unstable, most of all where that element is among its competing phases."], "values": {"sites": {"Fe": {"isomer_shift_mm_per_s": 0.28, "quadrupole_splitting_mm_per_s": 0.32, "Vzz_1e21_V_per_m2": 1.86, "asymmetry": 0.38, "Vzz_axis": "along b"}}}, "structure": {"cell": {"a": 4.009, "b": 2.84, "c": 7.973}, "sites": [["Fe", "2e", 0.25, 0, 0.1192], ["Ru", "2e", 0.25, 0, 0.6309], ["Si", "2f", 0.25, 0.5, 0.3619], ["Si", "2f", 0.25, 0.5, 0.8857]], "relaxed_in": "r²SCAN", "starting_structure": "a calculated one from the Alexandria database"}, "ground_state": {"method": "r²SCAN", "program": "dft", "energy_above_hull_meV_per_atom": 62, "magnetic_order": "none"}, "notes_on_the_results": {"notes": ["By Löwdin's projections, Fe's d orbitals hold 7.20 electrons, and dxy + dx²−y² − (dxz + dyz)/2 − dz² is +0.05, with z along the axis of Vzz. These counts move charge from anions to cations, so they compare only between sites with like neighbours, and to about 0.03 electron. A positive imbalance makes Vzz more positive, but uneven p orbitals, which aren't counted, often outweigh it."]}, "run_times": {"this_property": ["r²SCAN single point with electric field gradients, 2 runs (8 atoms): 14 s (2,016 k-points) and 28 s (4,352 k-points) on 16 vCPUs (Intel Xeon).", "r²SCAN single point (8 atoms, 936 k-points): 42 s on 4 vCPUs (Intel Xeon).", "Together these used 14 vCPU-minutes."]}}